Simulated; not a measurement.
{"property": "migration barrier of a dopant or an impurity", "host": "Sc2O3", "host_structure": "bixbyite", "guest": "H", "defect": "interstitial H", "charge": 1, "unpaired_electrons": 0, "choice_of_charge": "A rough first look in r²SCAN tried the charges +1 and −1. This one was taken as the lowest of those over part of the gap. It needn't be the stable one at a given Fermi level.", "definition": "The highest point of the lowest path that was found on which the guest can travel without end in at least one direction, counted from the defect's lowest form (a form is a relaxed local minimum), at a fixed charge and spin. As for diffusion in equilibrium, the path needn't pass through that form, though a guest that starts there has to get out of it first. The guest may take a host atom's site while that atom stays beside it (within 3.3 Å for the lowest form, unless the path has a lower one, and about 4.7 Å on the way, or 0.3 Å more in the larger cell). It leaves out the energy to form the defect, and any trapping at others.", "method": "Plane-wave PAW DFT in our DFT code, on the host's r²SCAN lattice, with the supercell fixed and all atoms free. Forms were relaxed from many starts and joined by climbing-image elastic bands, in r²SCAN at 420 eV, in 80 sites with one mean-value k-point. The search then went on from its low forms and hops in 320 sites with the Γ point. In all it took 94 relaxations and 68 bands in r²SCAN. r²SCAN's barrier is from single points on the deciding structures, at 520 eV with one mean-value k-point. HSE06's adds to each of those the change from r²SCAN to HSE06 in the 80-site cell, where both relaxed the forms and the bands. HSE06 had no search of its own. The barrier has no spin polarisation. Single points at 420 eV, with the searches' k-points, then tested the lowest form and the highest saddle against r²SCAN's triplet and, if that lay under 2.5 eV above, against a start with opposite spins. Warnings about magnetism can come from those. A charged cell has a uniform background, and no correction, which would nearly cancel in a barrier. There is no zero-point, thermal, spin–orbit or added dispersion term.", "known_errors": "Against measured barriers of interstitials, r²SCAN missed 13 in covalent semiconductors, mostly silicon, by 0.11 eV on average (at worst 0.75 too low); 5 of H, Li and He in TiO₂, SnO₂ and In₂O₃ by 0.42 eV on average (at worst 1.15 too low); and 10 loosely measured ones, most in nitrides, by 0.43 eV on average (at worst 1.15 too low). HSE06 did about as well. None was of a halogen or in HfO₂, ZrO₂ or Al₂O₃, and a measured barrier can include trapping or be along a harder direction. The search can miss a lower form or path. A second one, with other random starts and twice the effort, moved 3 of 97 barriers by over 0.1 eV. VASP, on the same structures, came within 0.02 eV of 18 r²SCAN barriers of closed-shell defects in hosts with a gap, on average, and 0.11 at worst.", "migration_barrier_eV": {"r2SCAN": 0.93, "HSE06": 0.94}, "r2SCAN_barrier_is_for_travel": "in all three dimensions", "directions": {"about": "These are r²SCAN's as relaxed, and those by extent count from form A. Directions and planes are in the conventional cell, and stand for their equivalents, which together may span more dimensions than one path does. All but the lowest had a lighter search, and so are upper bounds.", "r2SCAN_barriers_by_extent_of_travel_eV": {"in all three dimensions": 0.93}}, "path": {"about": "Structures and energies here are r²SCAN's as relaxed, before the final single points, and energies count from form A. A letter stands for all of a form's copies by symmetry, and a hop may be taken either way. Up to five of the lowest forms are listed, with those on the path. Other atoms than those named may lie well off their sites.", "forms": {"A": {"r2SCAN_energy_eV": 0.0, "is": "H between the sites. Nearest to the guest are 1 O at 1.00 Å and 1 O at 1.69 Å."}, "B": {"r2SCAN_energy_eV": 0.56, "is": "H between the sites. Nearest to the guest are 1 O at 0.99 Å."}, "C": {"r2SCAN_energy_eV": 0.7, "is": "H between the sites. Nearest to the guest are 1 O at 0.97 Å."}, "D": {"r2SCAN_energy_eV": 1.05, "is": "H 1.0 Å from a site of O. Nearest to the guest are 1 O at 0.99 Å and 1 O at 1.71 Å."}}, "hops": [{"hop": 1, "between": ["A", "B"], "largest_moves": "H by 1.2 Å", "r2SCAN_energies_along_it_eV": [0.0, 0.25, 0.93, 0.64, 0.56], "is_the_highest": true}, {"hop": 2, "between": ["A", "B"], "largest_moves": "H by 1.9 Å", "r2SCAN_energies_along_it_eV": [0.0, 0.14, 0.49, 0.64, 0.56]}, {"hop": 3, "between": ["A", "A"], "largest_moves": "H by 0.6 Å", "r2SCAN_energies_along_it_eV": [0.0, 0.06, 0.17, 0.06, 0.0]}], "a_sequence_of_hops_that_repeats": [1, 2, 3], "at_the_highest_saddle": "Nearest to the guest are 2 O at 1.24 to 1.28 Å and 1 Sc at 2.01 Å."}, "r2SCAN_as_relaxed_by_sites_in_the_supercell_eV": {"80": 0.94, "320": 0.93, "80, for the larger cell's form and saddle": 0.94}, "structures": {"about": "The cells are the host's r²SCAN ones. The atoms are those within 4.5 Å of the guest, in Å from it, as r²SCAN relaxed them. The saddle needn't lie beside the lowest form.", "space_group": "Ia-3 (206)", "conventional_cell_ang": [[9.835, 0.0, 0.0], [0.0, 9.835, 0.0], [0.0, 0.0, 9.835]], "supercell_ang": [[-9.835, 9.835, 9.835], [9.835, -9.835, 9.835], [9.835, 9.835, -9.835]], "lowest_form": ["H 0.00 0.00 0.00", "O 0.63 0.34 -0.69", "O -1.08 0.43 1.23", "Sc -0.24 2.12 0.28", "Sc -0.21 -0.95 -2.32", "Sc 2.35 -0.94 -0.10", "O 1.19 -1.80 1.39", "O -1.57 -1.79 -0.96", "O 1.11 -2.26 -1.29", "Sc -0.20 -0.87 2.71", "Sc -2.67 -0.87 0.57", "Sc -0.20 -2.98 0.22", "O -1.49 -2.24 1.74", "O -1.50 2.70 -1.29", "Sc 1.94 1.64 -2.26", "O 1.09 2.70 1.77", "O 1.19 3.08 -0.94", "O -1.48 0.51 -3.16", "O 3.33 0.07 1.40", "O 3.37 0.51 -1.28", "O 1.20 0.09 -3.47", "O -1.60 3.15 1.41", "O 1.09 0.53 3.62", "O -3.73 0.08 -0.94", "Sc -2.31 1.61 2.69", "Sc -3.01 1.60 -2.23", "Sc 2.61 1.60 2.69", "O -3.80 0.53 1.74", "O -1.59 0.09 3.95", "O -1.15 -2.17 -3.65", "O 3.81 -2.17 -0.84"], "highest_saddle": ["H 0.00 0.00 0.00", "O -0.88 -0.24 -0.84", "O 0.78 -0.24 0.99", "Sc -0.47 -1.93 0.33", "O 0.94 1.89 -0.73", "O -1.81 -0.79 1.55", "Sc -0.33 1.18 -2.27", "Sc 2.46 0.80 0.18", "Sc -2.47 0.78 0.25", "Sc -0.43 0.42 2.70", "O -1.32 1.94 1.61", "O 0.98 -2.68 -1.04", "O -1.78 2.28 -1.09", "Sc -0.39 3.25 0.20", "O 0.52 -0.40 -3.32", "O 3.13 -0.75 -1.08", "O 0.59 -3.02 1.66", "Sc 2.10 -1.72 2.32", "O -1.73 -3.09 -0.76", "Sc 2.05 -1.69 -2.58", "O 3.54 -0.40 1.60", "Sc -2.95 -1.80 -1.94", "O 0.99 -0.75 3.78", "O -3.90 -0.34 -0.77", "O 3.15 2.29 1.49", "O 0.54 1.93 3.73", "O 1.02 2.30 -3.43", "O 3.61 1.94 -1.19", "Sc 2.09 3.25 -1.90", "Sc -0.38 -3.82 -2.27"]}, "warnings_in_any_run_including_those_set_aside": {"cutoff_below_recommended": "The cutoff of 420 eV is below the recommended 500 eV.", "neb_end_point": "The last end point is at least 0.471 eV higher than another geometry on the same side of the energy maximum, so the barrier from this end point is underestimated.", "lost_moment": "An atom or the cell lost its initial magnetic moment."}, "run_times": ["a first look at one charge, with several r²SCAN relaxations side by side, in our DFT code (81 atoms): 192 s on 16 vCPUs (AMD EPYC).", "a stretch of the search, which is many r²SCAN relaxations and elastic bands, in our DFT code, 2 runs (81 to 321 atoms): 5,007 to 6,107 s each on 16 vCPUs (AMD EPYC).", "r²SCAN single point, in our DFT code, 2 runs (81 atoms): 19 to 21 s each on 16 vCPUs (AMD EPYC).", "r²SCAN single point, at the higher cutoff and on the finer mesh, in our DFT code, 4 runs (321 atoms): 135 to 184 s each on 16 vCPUs (AMD EPYC).", "relaxations in r²SCAN and then in HSE06, in our DFT code (81 atoms): 83 s on 16 vCPUs (AMD EPYC).", "elastic bands in r²SCAN and then in HSE06, with their ends' relaxations, in our DFT code, 3 runs (81 atoms): 353 to 434 s each on 16 vCPUs (AMD EPYC).", "HSE06 single point, in our DFT code (81 atoms): 57 s on 16 vCPUs (AMD EPYC).", "r²SCAN single points that test a closed shell against spin-polarised states, in our DFT code, 3 runs (81 to 321 atoms): 46 to 301 s each on 16 vCPUs (AMD EPYC)."]}